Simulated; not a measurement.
{"formula": "Ag2V4O11", "space_group": "C2/m", "property": "point defect", "of": {"defect": "Sr on Ag's site"}, "method": {"name": "r²SCAN supercell at one k-point, searched from several starting structures in PBEsol, corrected for its size, and set against HSE06's band edges", "program": "VASP 6.6.1, with our DFT code for the band edges and the permittivity, and pydefect 0.10.1 for the correction"}, "notes": ["Charges from +1 to −1 were calculated, in a supercell of 102 atoms whose images lie 10.1 Å apart. There, at one mean-value k-point, away from Γ, VASP relaxed eleven defect structures with PBEsol, and then, with r²SCAN, the best at each charge that the defect held. A relaxation stops, often at its first step in the second functional, once it is predicted to gain under 4 meV more in the first or 8 meV in the second, and that gain is counted. One that runs out of steps may have up to 50 meV left. The size correction (after Kumagai and Oba) uses a static permittivity of 10 to 51 by axis.", "Only the nearest neighbours are listed, so longer bonds may be left out.", "The remaining notes are on the crystal's structure and ground state.", "r²SCAN puts Cu's and Ag's filled d levels too high, so such a compound's gap is typically 0.8 to 1.5 eV too narrow, and can close."], "caution": "Some of these results are doubtful; see the notes after them.", "values": {"host_band_gap_eV": 1.9, "stable_charges": [1, 0], "transition_levels": [{"charges": "+1/0", "above_valence_band_eV": 1.87, "below_conduction_band_eV": 0.03, "kind": "shallow donor"}], "formation_energy_with_fermi_level_at_valence_band_top_eV": {"+1": -0.88, "0": 0.99}, "formation_energy_with_fermi_level_in_mid_gap_eV": 0.07, "growth_for_these_energies": {"chemical_potentials_from_elements_at_0_K_eV": {"Sr": -7.23, "Ag": 0.0}, "in_equilibrium_with": ["elemental Ag", "solid AgV₃O₈ from the Materials Project", "solid AgVO₃ from the Materials Project", "solid SrAg₂V₄O₁₂ from the Materials Project"]}}, "structure": {"cell": {"a": 15.271, "b": 3.542, "c": 9.449, "beta": 127.24}, "sites": [["Ag", "4i", 0.1172, 0, 0.7261], ["V", "4i", 0.1461, 0, 0.15], ["V", "4i", 0.3663, 0, 0.5776], ["O", "2a", 0, 0, 0], ["O", "4i", 0.1652, 0, 0.4092], ["O", "4i", 0.1782, 0, 0.0172], ["O", "4i", 0.3187, 0, 0.3584], ["O", "4i", 0.3465, 0, 0.7819], ["O", "4i", 0.5005, 0, 0.3119]], "relaxed_in": "r²SCAN", "starting_structure": "a measured one from the Crystallography Open Database"}, "ground_state": {"method": "r²SCAN", "program": "our DFT code", "energy_above_hull_meV_per_atom": 4, "magnetic_order": "none"}, "notes_on_the_results": {"notes": ["Aligned by the mean electrostatic potential, HSE06's valence-band top lies 0.69 eV below r²SCAN's, and its conduction-band bottom 0.43 eV above r²SCAN's, whose gap is 0.78 eV with the supercell's settings. Unless it is said below, a deep level stays put while those edges move, so its depth changes by that edge's shift.", "The level (+1/0) is shallow: no deeper state of its electron was found by a search that began in PBEsol, and a hydrogen-like model with a calculated band mass of 1.5 free-electron masses binds it by roughly 0.027 eV.", "At a charge of +1, it has 7 O at 2.32 to 2.72 Å, where Ag had 5 O at 2.31 to 2.39 Å, and lies 0.3 Å off the site.", "By these energies the crystal can't form from O₂ at 1000 K and 1 bar (−1.10 eV for O), so, of the growths that its competing phases allow, the one that needs the least of that gas is taken, whether or not it is the best. These energies put the crystal 4 meV per atom above its competing phases of other formulas, which is within the functional's error, so it is taken as level with them, which narrows the chemical potentials' range or fixes them.", "At a charge of −1 the extra electrons spread widely from each of the search's usual starting structures that settled in PBEsol, whose conduction band lies too low. So four distorted starting structures were relaxed again at a k-point where that band lies 0.12 eV higher. None gave a settled structure with those electrons localised in the gap. A DX centre isn't ruled out.", "With the Fermi level less than 0.88 eV above the valence-band top its energy is below zero, so it would form until it had pushed the Fermi level back."], "on_the_method": {"known_error": "Twenty donors' levels were 0.15 eV from measured ones on average, but the seven deeper than 0.1 eV were 0.4 off and the worst 1.4; formation energies were 0.5 eV off for Schottky and Frenkel pairs, nearly all in halides, and a like calculation of neutral oxygen vacancies was 0.8 eV off."}}, "run_times": {"this_property": ["Our DFT code, r²SCAN single point (17 atoms, 48 k-points): 9 s on 4 vCPUs (AMD EPYC).", "Our DFT code, HSE06 single point with band energies (17 atoms, 81 k-points, bands at 8 k-points): 3.9 min on 16 vCPUs (AMD EPYC).", "Our DFT code, r²SCAN single point with band energies (17 atoms, 108 k-points, bands at 4 k-points): 21 s on 4 vCPUs (AMD EPYC).", "Our DFT code, r²SCAN DFPT Γ-point phonons, permittivity and Born charges with their ground state (17 atoms, 120 k-points, further k-points of its own for the field's response): 73 s on 16 vCPUs (AMD EPYC).", "pydefect, finite-size charge corrections, 9 runs: 3 to 4 s each on 4 vCPUs (AMD EPYC), summing to 28 s.", "Its runs, timed or not, include those on the perfect crystal, and any on an element, but not those behind its hull of competing phases."]}}